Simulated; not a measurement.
{"formula": "Sc6CoSn2", "space_group": "P-62m", "property": "a calculation that gave no result", "of": {"calculation": "magnetocrystalline anisotropy", "settings": {"functional": "r2SCAN", "self-consistent": false}}, "method": {"name": "magnetocrystalline anisotropy, for the crystal as relaxed in r²SCAN", "program": "dft"}, "notes": ["The remaining notes are on the crystal's structure and ground state.", "r²SCAN puts the magnetic metals Cr, Fe and Co too low in energy beside many of their compounds, so one that has been made can seem unstable, most of all where that element is among its competing phases.", "r²SCAN can give a metal moments that are too large, or that the real one lacks, and can choose the wrong order."], "structure": {"cell": {"a": 7.951, "c": 3.608}, "sites": [["Sc", "3f", 0.3901, 0, 0], ["Sc", "3g", 0.764, 0, 0.5], ["Co", "1a", 0, 0, 0], ["Sn", "2d", "1/3", "2/3", 0.5]], "relaxed_in": "r²SCAN", "starting_structure": "a calculated one from the Alexandria database"}, "ground_state": {"method": "r²SCAN", "program": "dft", "energy_above_hull_meV_per_atom": 27, "magnetic_order": "ferromagnetic"}, "notes_on_the_results": {"notes": ["The anisotropy is not settled, since the spins' response to spin–orbit coupling could not be solved."]}, "run_times": {"this_calculation": ["r²SCAN single point with force-theorem magnetic anisotropy, stopped by an error (9 atoms, 250 k-points, spin-polarised): 51 s on 16 vCPUs (AMD EPYC)."]}}